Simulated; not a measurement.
{"formula": "V2RuIr5", "space_group": "Amm2", "property": "orbital make-up of the electronic states", "method": {"name": "r²SCAN, with Löwdin's projections of the states", "program": "our DFT code", "known_error": "In our tests on 61 crystals, our DFT code and VASP agreed within 0.05 eV on a centre and 1 point on a share nine times in ten, but another choice of orbitals often changes a share by 10 to 60% of itself, and typically moves a centre by 0.1 eV, or by 0.3 for an early metal's d and 0.7 for a metal's p."}, "notes": ["Our DFT code projects the states on free atoms' orbitals, made orthogonal by Löwdin's method, and our own script averages over energy, so counts and shares are approximate.", "A shell's centre is the mean energy of the middle 80% of its filled states, over all its element's atoms, and its marks are the means around their 10% and 90% points. Its count includes its share of the bonds, so a formally empty shell has one too.", "Energies are from the Fermi level, and states are counted down to −12 eV, or −17 for V 3d. A shell may have gaps between its marks, so its centre is a mean and needn't be a level. Weight in a distant band can pull a mark far out, and the centre too.", "Densities of states are of both spins, and are converged to about 5%, except beside narrow peaks and in dips. Those at the Fermi level are averaged over about 0.1 eV, so beside a steep edge they take in its tail.", "The rest of the states lies in shells that aren't named, such as most elements' outer s, or in no orbital, as between the atoms. Most metals' empty p shells aren't projected on, so their neighbours' counts and shares take in part of that weight.", "These states are calculated without spin–orbit coupling, which would split Ir 5d."], "values": {"filled_shells": {"V 3d": {"electrons_per_atom": 3.9, "centre_eV": -2.26, "lower_mark_eV": -5.7, "upper_mark_eV": -0.4}, "Ru 4d": {"electrons_per_atom": 7.2, "centre_eV": -2.94, "lower_mark_eV": -5.8, "upper_mark_eV": -0.6}, "Ir 5d": {"electrons_per_atom": 7.8, "centre_eV": -3.73, "lower_mark_eV": -6.3, "upper_mark_eV": -1.0}}, "states_at_the_fermi_level_per_eV_per_atom": 0.48, "mean_states_per_eV_per_atom_in_ranges_from_the_fermi_level": {"−1.5 to 0 eV": 0.98, "−0.3 to 0 eV": 0.67, "0 to 0.3 eV": 0.41, "0 to 1.5 eV": 0.81}, "shares_at_the_fermi_level_percent": {"Ir 5d": 50, "V 3d": 19, "Ru 4d": 17, "the rest": 14}, "states_at_the_fermi_level_per_eV_per_atom_of_its_element": {"V 3d": 0.37, "Ru 4d": 0.65, "Ir 5d": 0.39}}, "structure": {"cell": {"a": 4.318, "b": 5.407, "c": 9.397}, "sites": [["V", "2a", 0, 0, 0], ["V", "2b", 0.5, 0, 0.3351], ["Ru", "2a", 0, 0, 0.4989], ["Ir", "2b", 0.5, 0, 0.8346], ["Ir", "4d", 0, 0.2491, 0.2512], ["Ir", "4e", 0.5, 0.2491, 0.0826]], "relaxed_in": "r²SCAN", "starting_structure": "a calculated one from the Open Quantum Materials Database"}, "ground_state": {"method": "r²SCAN", "program": "our DFT code", "energy_above_hull_meV_per_atom": 0, "magnetic_order": "none"}, "notes_on_the_results": {"notes": ["Within 1.5 eV of the Fermi level the density of states, per eV and atom and averaged over about 0.1 eV, is highest (1.73) at the upper end of that range. Within 1.5 eV of the Fermi level it is lowest (0.39) at +0.30 eV."]}, "run_times": {"this_property": ["Our DFT code, r²SCAN single point with density of states (8 atoms, 8×8×8 k-mesh, 2,940-point k-mesh for the density of states): 41 s on 16 vCPUs (AMD EPYC)."]}}